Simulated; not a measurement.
{"formula": "Ti4Mo3", "space_group": "C2/m", "property": "relaxed structure and formation energy", "method": {"name": "r²SCAN", "program": "dft", "known_error": "On alloys and other crystals with few anions or none in our tests, it missed measured formation enthalpies by 0.05 eV per atom and volumes by 1.5% on average. Its competing phases and elements may have used any of our builds. Put on one zero, their energies agreed within 0.13 meV per atom in nine of ten, but about one magnetic run in fifty ended in another state."}, "notes": ["A learned potential took the relaxation's first steps, and DFT finished it. No distortion of lower symmetry was looked for, except any that an order of spins or orbitals brings, so the crystal may be unstable against one.", "The hull is built from a list of measured and predicted phases of these elements, in the same method. Most of those were relaxed by a learned potential and then loosely by DFT, which in a few left the potential's cell as it was.", "In our tests the cohesive energies of 22 transition metals missed by 0.4 eV per atom on average, and a compound carries its elements' errors in proportion.", "The states at the Fermi level are averaged over about 0.1 eV.", "A label such as Ti1 counts that element's sites, in the structure's order.", "The formation energy is relative to ω-Ti (lower in r²SCAN than its usual form) and bcc Mo."], "caution": "Some of these results are doubtful; see the notes after them.", "values": {"formation_energy_eV_per_atom": -0.097, "energy_above_hull_meV_per_atom": 9, "cohesive_energy_eV_per_atom": 5.19, "band_gap_eV": 0.0, "states_at_fermi_level_per_eV_per_atom": 1.15, "unenhanced_sommerfeld_coefficient_mJ_per_K2_per_mol_of_atoms": 2.71, "density_g_per_cm3": 7.07, "volume_Å3_per_atom": 16.09, "magnetic_order": "ferromagnetic", "kind_of_order_is_decided_in_this_method": false, "net_moment_μB_per_formula_unit": 0.43, "dimensions_of_bonding": 3, "is_polar": false, "nearest_neighbours_Å": {"Mo–Mo": 2.64, "Ti–Mo": 2.67}, "neighbours": {"Ti1": "7 Mo (4 at 2.67 to 2.75 and 3 at 3.20 to 3.29 Å) and 7 Ti at 2.84 to 3.07 Å", "Ti2": "7 Mo (2 at 2.75, 3 at 2.76 and 2 at 3.16 Å) and 7 Ti at 2.87 to 3.22 Å", "Mo1": "4 Mo (2 at 2.67 and 2 at 3.22 Å) and 10 Ti (2 at 2.70, 4 at 2.75 and 4 at 3.29 Å)", "Mo2": "5 Mo (2 at 2.64 to 2.67 and 3 at 3.22 to 3.35 Å) and 9 Ti (6 at 2.67 to 2.76 and 3 at 3.16 to 3.20 Å)"}, "lowest_mixture_of_other_formulas": [{"formula": "Ti3Mo2", "space_group": "R-3m", "share_of_atoms": 0.893, "formation_energy_eV_per_atom": -0.101, "structure_is_by_analogy": true}, {"formula": "TiMo2", "space_group": "I4/mmm", "share_of_atoms": 0.107, "formation_energy_eV_per_atom": -0.147, "structure_is_from": "OQMD"}], "energy_above_that_mixture_meV_per_atom": 9}, "structure": {"cell": {"a": 9.621, "b": 4.459, "c": 5.285, "beta": 96.7}, "sites": [["Ti", "4i", 0.2767, 0, 0.1657], ["Ti", "4i", 0.4211, 0, 0.7146], ["Mo", "2a", 0, 0, 0], ["Mo", "4i", 0.1345, 0, 0.5868]], "relaxed_in": "r²SCAN", "before_relaxation": {"source": "a guess, made by putting other elements into another crystal's structure, and relaxing or resizing it with learned potentials", "space_group": "C2/m", "cell": {"a": 9.708, "b": 4.471, "c": 5.316, "beta": 96.29}, "sites": [["Ti", "4i", 0.2736, 0, 0.1718], ["Ti", "4i", 0.4202, 0, 0.7167], ["Mo", "2a", 0, 0, 0], ["Mo", "4i", 0.1321, 0, 0.5874]]}}, "notes_on_the_results": {"notes": ["Another structure of this formula, one from Alexandria in space group Cm, lies 23 meV per atom above the crystal.", "The relaxed crystal is itself among the listed phases, one built by analogy with a form of Ti₂Nb₂Mo₃.", "The magnetic order is undecided, since the lowest states are too close to rank with confidence. DFT often gives a metal weak moments that the real one lacks, so this one's may not be real."]}, "run_times": {"relaxation_and_ground_state": ["The learned potential PET-MAD, first guess at the structure, which DFT may not use (7 atoms): 12 s on 4 vCPUs (AMD EPYC).", "r²SCAN single point, 6 runs (7 atoms): from 6 s (300 k-points, light settings) to 47 s (300 k-points, spin-polarised, light settings) on 4 vCPUs (AMD EPYC), summing to 2.2 min.", "r²SCAN single point, 12 runs: from 8 s (7 atoms, 864 k-points) to 61 s (14 atoms, 192 k-points, spin-polarised, light settings) on 16 vCPUs (AMD EPYC), summing to 6.0 min.", "r²SCAN relaxation, 2 runs (7 atoms): 15 s (360 k-points, spin-polarised, 6 steps) and 18 s (864 k-points, 5 steps) on 16 vCPUs (AMD EPYC).", "r²SCAN single point with band energies (7 atoms, 864 k-points, bands at 578 k-points, spin-polarised): 21 s on 16 vCPUs (AMD EPYC).", "Together these used 2.0 vCPU-hours."]}}